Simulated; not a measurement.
{"series": "On surfaces of HfF₄, a metal atom takes 1 OCH₃ in exchange for the surface's halide", "what_changes": "the face or the site", "about": "These values are gathered from the members' own records, and the series may have further members that aren't given here. A pair of members is compared in the methods that have both. The methods disagree on it if two put it in opposite orders, each by more than any stated margin, and it's otherwise too close to tell if one is within that margin. Signs are counted likewise. A percentage is null where the mean size is within the margin. Agreement between methods doesn't show that they're right.", "quantities": [{"quantity": "the energy to take up the last ligand from its acid, in eV", "methods_and_checks": ["A model of a step in thermal atomic layer etching. Materials and reagents are varied systematically, so this pair needn't be a known or workable etch. Each value is the energy of its equation's right side less the left, so a large positive one is a very unfavourable step. What isn't in square brackets is a gas. Each gas is the one written molecule, though some would condense or form dimers, as those of Al and Ga do strongly. Plane-wave PAW DFT, with no zero-point terms. Learned potentials proposed the structures, r²SCAN+rVV10 converged them, and any other method is a single point on those. RPBE has no dispersion term, so can put a state that dispersion binds, as it does a large adsorbed molecule, far too high. This sort missed our check against the temperatures at which chlorosilanes and TiCl₄ begin to etch fluoride powders, which tests only an order. Over 17 cases, the energy of an atom's whole removal from one flat face in r²SCAN+rVV10 put 28 of 38 like pairs (74%) in the measured order, where the mark was 75% and chance gives 50%. Those cases rest on seven slabs, and no other ligand or sort of surface was tested. With two or more ligands on the atom, one search alone can miss a far lower form. "], "members": [{"member": "HfF₄(-111)", "note": "[surface] + CH₃OH → [Hf with 1 OCH₃] + HF. This slab ends otherwise than ZrF₄'s of the same face, with two terminal F on the site for one, so their difference isn't the element's.", "r²SCAN+rVV10": 0.06, "HSE06-D3(BJ)": -0.01, "rev-vdW-DF2": 0.03, "RPBE": 0.26, "ωB97M-V": 0.04}, {"member": "HfF₄(100)", "note": "[surface] + CH₃OH → [Hf with 1 OCH₃] + HF.", "r²SCAN+rVV10": -0.04, "HSE06-D3(BJ)": -0.1, "rev-vdW-DF2": -0.07, "RPBE": 0.15, "ωB97M-V": -0.07}, {"member": "HfF₄(100) with one added HfF₄ unit", "note": "[surface] + CH₃OH → [Hf with 1 OCH₃] + HF. It starts from a rebuilt surface, 0.09 eV below the prepared one in r²SCAN+rVV10, in which the Hf atom has 6 F as neighbours. HSE06-D3(BJ), rev-vdW-DF2 and above all RPBE put the prepared surface below the rebuilt one, which shifts their values wherever only one side is rebuilt.", "r²SCAN+rVV10": -0.01, "HSE06-D3(BJ)": -0.02, "rev-vdW-DF2": 0.0, "RPBE": 0.4, "ωB97M-V": -0.04}, {"member": "amorphous HfF₄", "note": "[surface] + CH₃OH → [Hf with 1 OCH₃] + HF. Its own record lists a doubt.", "r²SCAN+rVV10": 0.02, "HSE06-D3(BJ)": -0.03, "rev-vdW-DF2": 0.01, "RPBE": 0.25, "ωB97M-V": 0.01}], "agreement": {"margin": 0.03, "all methods but RPBE": {"on_each_member's_sign": {"agree": 1, "disagree": 0, "too_close_to_tell": 3}, "on_each_pair's_order": {"agree": 2, "disagree": 0, "too_close_to_tell": 4}}, "all methods": {"on_each_member's_sign": {"agree": 0, "disagree": 2, "too_close_to_tell": 2}, "on_each_pair's_order": {"agree": 2, "disagree": 2, "too_close_to_tell": 2}}, "HSE06-D3(BJ) against r²SCAN+rVV10": {"on_each_member's_sign": {"agree": 1, "disagree": 0, "too_close_to_tell": 3}, "on_each_pair's_order": {"agree": 2, "disagree": 0, "too_close_to_tell": 4}, "mean_difference": -0.0475, "mean_absolute_difference_as_percent_of_the_mean_size": 146.2, "mean_absolute_difference_in_changes_between_members_as_percent_of_their_mean_size": 57.6}, "rev-vdW-DF2 against r²SCAN+rVV10": {"on_each_member's_sign": {"agree": 1, "disagree": 0, "too_close_to_tell": 3}, "on_each_pair's_order": {"agree": 2, "disagree": 0, "too_close_to_tell": 4}, "mean_difference": -0.015, "mean_absolute_difference_as_percent_of_the_mean_size": 61.5, "mean_absolute_difference_in_changes_between_members_as_percent_of_their_mean_size": 42.4}, "ωB97M-V against r²SCAN+rVV10": {"on_each_member's_sign": {"agree": 2, "disagree": 0, "too_close_to_tell": 2}, "on_each_pair's_order": {"agree": 3, "disagree": 0, "too_close_to_tell": 3}, "mean_difference": -0.0225, "mean_absolute_difference_as_percent_of_the_mean_size": 69.2, "mean_absolute_difference_in_changes_between_members_as_percent_of_their_mean_size": 21.2}, "RPBE against r²SCAN+rVV10": {"on_each_member's_sign": {"agree": 1, "disagree": 1, "too_close_to_tell": 2}, "on_each_pair's_order": {"agree": 2, "disagree": 1, "too_close_to_tell": 3}, "mean_difference": 0.258, "mean_absolute_difference_as_percent_of_the_mean_size": 792.3, "mean_absolute_difference_in_changes_between_members_as_percent_of_their_mean_size": 209.1}}}, {"quantity": "the energy for the atom to leave with its ligands, in eV", "methods_and_checks": ["A model of a step in thermal atomic layer etching. Materials and reagents are varied systematically, so this pair needn't be a known or workable etch. Each value is the energy of its equation's right side less the left, so a large positive one is a very unfavourable step. What isn't in square brackets is a gas. Each gas is the one written molecule, though some would condense or form dimers, as those of Al and Ga do strongly. Plane-wave PAW DFT, with no zero-point terms. Learned potentials proposed the structures, r²SCAN+rVV10 converged them, and any other method is a single point on those. RPBE has no dispersion term, so can put a state that dispersion binds, as it does a large adsorbed molecule, far too high. This sort missed our check against the temperatures at which chlorosilanes and TiCl₄ begin to etch fluoride powders, which tests only an order. Over 17 cases, the energy of an atom's whole removal from one flat face in r²SCAN+rVV10 put 28 of 38 like pairs (74%) in the measured order, where the mark was 75% and chance gives 50%. Those cases rest on seven slabs, and no other ligand or sort of surface was tested. With two or more ligands on the atom, one search alone can miss a far lower form. "], "members": [{"member": "HfF₄(-111)", "note": "[Hf with 1 OCH₃] → [vacancy] + HfF₃(OCH₃). This slab ends otherwise than ZrF₄'s of the same face, with two terminal F on the site for one, so their difference isn't the element's.", "r²SCAN+rVV10": 3.27, "HSE06-D3(BJ)": 3.12, "rev-vdW-DF2": 2.66, "RPBE": 1.32, "ωB97M-V": 3.24}, {"member": "HfF₄(100)", "note": "[Hf with 1 OCH₃] → [vacancy] + HfF₃(OCH₃).", "r²SCAN+rVV10": 4.05, "HSE06-D3(BJ)": 3.64, "rev-vdW-DF2": 3.1, "RPBE": 1.07, "ωB97M-V": 4.08}, {"member": "HfF₄(100) with one added HfF₄ unit", "note": "[Hf with 1 OCH₃] → [vacancy] + HfF₃(OCH₃). It starts from a rebuilt surface, 0.09 eV below the prepared one in r²SCAN+rVV10, in which the Hf atom has 6 F as neighbours. HSE06-D3(BJ), rev-vdW-DF2 and above all RPBE put the prepared surface below the rebuilt one, which shifts their values wherever only one side is rebuilt.", "r²SCAN+rVV10": 2.58, "HSE06-D3(BJ)": 1.94, "rev-vdW-DF2": 1.6, "ωB97M-V": 2.64}, {"member": "amorphous HfF₄", "note": "[Hf with 1 OCH₃] → [vacancy] + HfF₃(OCH₃). Its own record lists a doubt.", "r²SCAN+rVV10": 3.34, "HSE06-D3(BJ)": 3.07, "rev-vdW-DF2": 2.56, "ωB97M-V": 3.38}]}, {"quantity": "the energy of the whole removal from this site, in eV", "methods_and_checks": ["A model of a step in thermal atomic layer etching. Materials and reagents are varied systematically, so this pair needn't be a known or workable etch. Each value is the energy of its equation's right side less the left, so a large positive one is a very unfavourable step. What isn't in square brackets is a gas. Each gas is the one written molecule, though some would condense or form dimers, as those of Al and Ga do strongly. Plane-wave PAW DFT, with no zero-point terms. Learned potentials proposed the structures, r²SCAN+rVV10 converged them, and any other method is a single point on those. RPBE has no dispersion term, so can put a state that dispersion binds, as it does a large adsorbed molecule, far too high. This sort missed our check against the temperatures at which chlorosilanes and TiCl₄ begin to etch fluoride powders, which tests only an order. Over 17 cases, the energy of an atom's whole removal from one flat face in r²SCAN+rVV10 put 28 of 38 like pairs (74%) in the measured order, where the mark was 75% and chance gives 50%. Those cases rest on seven slabs, and no other ligand or sort of surface was tested. With two or more ligands on the atom, one search alone can miss a far lower form. "], "members": [{"member": "HfF₄(-111)", "note": "[surface] + CH₃OH → [vacancy] + HfF₃(OCH₃) + HF. This slab ends otherwise than ZrF₄'s of the same face, with two terminal F on the site for one, so their difference isn't the element's.", "r²SCAN+rVV10": 3.32, "HSE06-D3(BJ)": 3.11, "rev-vdW-DF2": 2.68, "RPBE": 1.58, "ωB97M-V": 3.28}, {"member": "HfF₄(100)", "note": "[surface] + CH₃OH → [vacancy] + HfF₃(OCH₃) + HF.", "r²SCAN+rVV10": 4.01, "HSE06-D3(BJ)": 3.54, "rev-vdW-DF2": 3.03, "RPBE": 1.22, "ωB97M-V": 4.02}, {"member": "HfF₄(100) with one added HfF₄ unit", "note": "[surface] + CH₃OH → [vacancy] + HfF₃(OCH₃) + HF. It starts from a rebuilt surface, 0.09 eV below the prepared one in r²SCAN+rVV10, in which the Hf atom has 6 F as neighbours. HSE06-D3(BJ), rev-vdW-DF2 and above all RPBE put the prepared surface below the rebuilt one, which shifts their values wherever only one side is rebuilt.", "r²SCAN+rVV10": 2.57, "HSE06-D3(BJ)": 1.92, "rev-vdW-DF2": 1.6, "ωB97M-V": 2.6}, {"member": "amorphous HfF₄", "note": "[surface] + CH₃OH → [vacancy] + HfF₃(OCH₃) + HF. Its own record lists a doubt.", "r²SCAN+rVV10": 3.36, "HSE06-D3(BJ)": 3.04, "rev-vdW-DF2": 2.56, "RPBE": 1.13, "ωB97M-V": 3.39}]}, {"quantity": "the energy to take up the last ligand from another reagent, in eV", "methods_and_checks": ["A model of a step in thermal atomic layer etching. Materials and reagents are varied systematically, so this pair needn't be a known or workable etch. Each value is the energy of its equation's right side less the left, so a large positive one is a very unfavourable step. What isn't in square brackets is a gas. Each gas is the one written molecule, though some would condense or form dimers, as those of Al and Ga do strongly. Plane-wave PAW DFT, with no zero-point terms. Learned potentials proposed the structures, r²SCAN+rVV10 converged them, and any other method is a single point on those. RPBE has no dispersion term, so can put a state that dispersion binds, as it does a large adsorbed molecule, far too high. This sort missed our check against the temperatures at which chlorosilanes and TiCl₄ begin to etch fluoride powders, which tests only an order. Over 17 cases, the energy of an atom's whole removal from one flat face in r²SCAN+rVV10 put 28 of 38 like pairs (74%) in the measured order, where the mark was 75% and chance gives 50%. Those cases rest on seven slabs, and no other ligand or sort of surface was tested. With two or more ligands on the atom, one search alone can miss a far lower form. "], "members": [{"member": "HfF₄(-111)", "note": "[surface] + Si(CH₃)₃(OCH₃) → [Hf with 1 OCH₃] + SiF(CH₃)₃. This slab ends otherwise than ZrF₄'s of the same face, with two terminal F on the site for one, so their difference isn't the element's.", "r²SCAN+rVV10": -0.49, "HSE06-D3(BJ)": -0.52, "rev-vdW-DF2": -0.48, "RPBE": -0.36, "ωB97M-V": -0.47}, {"member": "HfF₄(100)", "note": "[surface] + Si(CH₃)₃(OCH₃) → [Hf with 1 OCH₃] + SiF(CH₃)₃.", "r²SCAN+rVV10": -0.59, "HSE06-D3(BJ)": -0.6, "rev-vdW-DF2": -0.57, "RPBE": -0.47, "ωB97M-V": -0.58}, {"member": "HfF₄(100) with one added HfF₄ unit", "note": "[surface] + Si(CH₃)₃(OCH₃) → [Hf with 1 OCH₃] + SiF(CH₃)₃. It starts from a rebuilt surface, 0.09 eV below the prepared one in r²SCAN+rVV10, in which the Hf atom has 6 F as neighbours. HSE06-D3(BJ), rev-vdW-DF2 and above all RPBE put the prepared surface below the rebuilt one, which shifts their values wherever only one side is rebuilt.", "r²SCAN+rVV10": -0.55, "rev-vdW-DF2": -0.5, "ωB97M-V": -0.56}, {"member": "amorphous HfF₄", "note": "[surface] + Si(CH₃)₃(OCH₃) → [Hf with 1 OCH₃] + SiF(CH₃)₃. Its own record lists a doubt.", "r²SCAN+rVV10": -0.52, "HSE06-D3(BJ)": -0.54, "rev-vdW-DF2": -0.5}]}, {"quantity": "the energy of the whole removal from this site by that reagent, in eV", "methods_and_checks": ["A model of a step in thermal atomic layer etching. Materials and reagents are varied systematically, so this pair needn't be a known or workable etch. Each value is the energy of its equation's right side less the left, so a large positive one is a very unfavourable step. What isn't in square brackets is a gas. Each gas is the one written molecule, though some would condense or form dimers, as those of Al and Ga do strongly. Plane-wave PAW DFT, with no zero-point terms. Learned potentials proposed the structures, r²SCAN+rVV10 converged them, and any other method is a single point on those. RPBE has no dispersion term, so can put a state that dispersion binds, as it does a large adsorbed molecule, far too high. This sort missed our check against the temperatures at which chlorosilanes and TiCl₄ begin to etch fluoride powders, which tests only an order. Over 17 cases, the energy of an atom's whole removal from one flat face in r²SCAN+rVV10 put 28 of 38 like pairs (74%) in the measured order, where the mark was 75% and chance gives 50%. Those cases rest on seven slabs, and no other ligand or sort of surface was tested. With two or more ligands on the atom, one search alone can miss a far lower form. "], "members": [{"member": "HfF₄(-111)", "note": "[surface] + Si(CH₃)₃(OCH₃) → [vacancy] + HfF₃(OCH₃) + SiF(CH₃)₃. This slab ends otherwise than ZrF₄'s of the same face, with two terminal F on the site for one, so their difference isn't the element's.", "r²SCAN+rVV10": 2.78, "HSE06-D3(BJ)": 2.6, "rev-vdW-DF2": 2.18, "RPBE": 0.96, "ωB97M-V": 2.77}, {"member": "HfF₄(100)", "note": "[surface] + Si(CH₃)₃(OCH₃) → [vacancy] + HfF₃(OCH₃) + SiF(CH₃)₃.", "r²SCAN+rVV10": 3.46, "HSE06-D3(BJ)": 3.03, "rev-vdW-DF2": 2.52, "RPBE": 0.61, "ωB97M-V": 3.5}, {"member": "HfF₄(100) with one added HfF₄ unit", "note": "[surface] + Si(CH₃)₃(OCH₃) → [vacancy] + HfF₃(OCH₃) + SiF(CH₃)₃. It starts from a rebuilt surface, 0.09 eV below the prepared one in r²SCAN+rVV10, in which the Hf atom has 6 F as neighbours. HSE06-D3(BJ), rev-vdW-DF2 and above all RPBE put the prepared surface below the rebuilt one, which shifts their values wherever only one side is rebuilt.", "r²SCAN+rVV10": 2.03, "HSE06-D3(BJ)": 1.41, "ωB97M-V": 2.08}, {"member": "amorphous HfF₄", "note": "[surface] + Si(CH₃)₃(OCH₃) → [vacancy] + HfF₃(OCH₃) + SiF(CH₃)₃. Its own record lists a doubt.", "r²SCAN+rVV10": 2.81, "HSE06-D3(BJ)": 2.53, "rev-vdW-DF2": 2.06, "ωB97M-V": 2.87}]}]}